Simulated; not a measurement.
{"formula": "Er4O3Br4", "space_group": "Pmm2", "property": "relaxed structure and formation energy", "method": {"name": "r²SCAN+rVV10", "program": "our DFT code", "known_error": "On layered crystals in our tests, it missed measured formation enthalpies by 0.08 eV per atom and volumes by 1.9% on average. Its competing phases and elements may have used any of our builds. Put on one zero, their energies agreed within 0.13 meV per atom in nine of ten, but about one magnetic run in fifty ended in another state."}, "notes": ["The hull is built from a list of measured and predicted phases of these elements, in the same method. Most of those were relaxed by a learned potential and then loosely by DFT, which in a few left the potential's cell as it was.", "A label such as Er1 counts that element's sites, in the structure's order.", "Our list of phases has no other structure of this formula, so none was compared.", "Er is calculated as trivalent, with its 4f electrons held in the core, so their moment and levels are left out. Its PAW file is pslibrary's, regenerated with an added f projector that was set by agreement with VASP.", "Holding 4f in the core leaves false steps in formation energy from one lanthanide to the next. In our tests against measurement, and relative to La₂O₃, the sesquioxides in plain r²SCAN are bound too weakly by 0.4 eV for each Pr, 0.25 for Nd and 0.1 for Sm, and too strongly by up to 0.1 for Tb to Er and 0.2 for Tm. Gd's and Lu's, with 4f in the valence, are 0.15 and 0.2 too weak on that scale. The steps are smaller in alloys. The energy above the hull mostly cancels these steps. A frozen 4f shell overstates the lanthanides' contraction. In our r²SCAN tests against measured cells, insulators' volumes were typically 2% too large with Pr or Nd and 1 to 2% too small with Dy to Tm, against 0.5% too large with Y, La or Lu.", "The gap in r²SCAN+rVV10 is typically 20 to 30% too narrow, by our tests."], "structure": {"cell": {"a": 3.72, "b": 7.456, "c": 8.318}, "sites": [["Er", "1a", 0, 0, 0], ["Er", "1b", 0, 0.5, 0.0077], ["Er", "2h", 0.5, 0.2519, 0.7288], ["O", "1c", 0.5, 0, 0.8655], ["O", "2g", 0, 0.2583, 0.8663], ["Br", "1a", 0, 0, 0.5353], ["Br", "1b", 0, 0.5, 0.5391], ["Br", "2h", 0.5, 0.2487, 0.1968]], "relaxed_in": "r²SCAN+rVV10", "before_relaxation": {"source": "a calculated one from the Open Quantum Materials Database", "space_group": "Pmm2", "cell": {"a": 3.741, "b": 7.508, "c": 8.514}, "sites": [["Er", "1a", 0, 0, 0], ["Er", "1b", 0, 0.5, 0.0066], ["Er", "2h", 0.5, 0.2523, 0.7319], ["O", "1c", 0.5, 0, 0.8664], ["O", "2g", 0, 0.2587, 0.8678], ["Br", "1a", 0, 0, 0.5385], ["Br", "1b", 0, 0.5, 0.5433], ["Br", "2h", 0.5, 0.2486, 0.1955]]}}, "values": {"formation_energy_eV_per_atom": -2.977, "energy_above_hull_meV_per_atom": 0, "band_gap_eV": 1.17, "gap_is_direct": false, "least_direct_gap_eV": 1.68, "density_g_per_cm3": 7.46, "volume_Å3_per_atom": 20.97, "magnetic_order_without_4f_moments": "none", "dimensions_of_bonding": 2, "is_polar": true, "nearest_neighbours_Å": {"Er–O": 2.15, "Er–Br": 3.06}, "neighbours": {"Er1": "4 O (2 at 2.17 and 2 at 2.22 Å) and 4 Br at 3.09 Å [ErO₄Br₄ square antiprism; 1 more Br at 3.87 Å]", "Er2": "2 O at 2.15 Å (114° apart) and 4 Br at 3.07 Å [distorted ErO₂Br₄ trigonal prism; 1 more Br at 3.90 Å]", "Er3": "3 O (2 at 2.18 and 1 at 2.20 Å) and 4 Br (2 at 3.06 and 2 at 3.09 Å) [1 more Br at 3.89 Å]", "O1 and O2": "4 Er at 2.15 to 2.22 Å", "Br1 and Br3": "4 Er at 3.07 to 3.09 Å", "Br2": "4 Er at 3.06 Å"}, "shortest_distances_of_other_pairs_Å": {"Er–Er": 3.47}, "lowest_mixture_of_other_formulas": [{"formula": "ErOBr", "space_group": "P4/nmm", "share_of_atoms": 0.818, "formation_energy_eV_per_atom": -3.317, "structure_is_from": "the Materials Project"}, {"formula": "Er2Br3", "space_group": "C2/m", "share_of_atoms": 0.151, "formation_energy_eV_per_atom": -1.728, "structure_is_by_analogy": true}, {"formula": "Er", "share_of_atoms": 0.03}], "energy_above_that_mixture_meV_per_atom": -1}, "notes_on_the_results": {"notes": ["DFT reaches this structure both by itself and after a learned potential has taken the relaxation's first steps. No distortion of lower symmetry was looked for, except any that an order of spins or orbitals brings, so the crystal may be unstable against one.", "Through its 4 O and 4 Br, Er1 shares faces with 4 Er, edges with 4 Er, and corners with 4 Er. Through its 2 O and 4 Br, Er2 shares faces with 2 Er, edges with 2 Er, and corners with 8 Er (Er–O/Br–Er 108 to 117°). Through its 3 O and 4 Br, Er3 shares faces with 3 Er, edges with 3 Er, and corners with 6 Er.", "The strongest bonds, judged by their lengths, form layers, and the shortest contact between those is Br–Br at 3.85 Å.", "The formation energy is relative to hcp Er (taken without spin, though weak 5d moments would lower that metal by about 20 meV per atom in r²SCAN with 4f frozen), O₂ molecules and solid Br₂.", "The relaxed crystal is itself among the listed phases, one from OQMD.", "No moments survive from a start with parallel spins.", "The band gap is indirect, from the zone-boundary point k = (0.5, 0, 0) to Γ. The least direct gap lies at a point near k = (0.37, 0, 0). Here k is in the reciprocal axes of the conventional cell."]}, "run_times": {"relaxation_and_ground_state": ["The learned potential PET-OMat, first guess at the structure, which DFT may not use (11 atoms): 8 s on 4 vCPUs (AMD EPYC).", "Our DFT code, r²SCAN+rVV10 single point, 2 runs (11 atoms, 40 k-points, spin-polarised): 24 to 29 s each on 4 vCPUs (Intel Xeon).", "Our DFT code, r²SCAN+rVV10 relaxation, 4 runs (11 atoms): from 13 s (40 k-points, 2 steps) to 33 s (40 k-points, 7 steps) on 4 vCPUs (Intel Xeon), summing to 82 s.", "Our DFT code, r²SCAN+rVV10 relaxation (11 atoms, 168 k-points, 2 steps): 12 s on 16 vCPUs (Intel Xeon).", "Our DFT code, r²SCAN+rVV10 single point with band energies (11 atoms, 40 k-points, bands at 75 k-points): 8 s on 16 vCPUs (Intel Xeon).", "Our DFT code, r²SCAN+rVV10 single point with band energies (11 atoms, 40 k-points, bands at 36 k-points): 22 s on 4 vCPUs (Intel Xeon).", "Together these used 16 vCPU-minutes."]}}